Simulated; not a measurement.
{"formula": "C10H14Cl2CoN2O2", "space_group": "P-1", "property": "relaxed structure and formation energy", "method": {"name": "r²SCAN+rVV10", "program": "dft", "known_error": "On molecular and organic crystals with hydrogen in our tests, none with a Hubbard U, it put 14 formation energies 0.1 eV per atom below their measured enthalpies, and made volumes 5% too small, on average. Its competing phases and elements may have used any of our builds. Put on one zero, their energies agreed within 0.13 meV per atom in nine of ten, but about one magnetic run in fifty ended in another state."}, "notes": ["The hull is built from a list of measured and predicted phases of these elements, in the same method. Most of those were relaxed by a learned potential and then loosely by DFT, which in a few left the potential's cell as it was.", "In our tests the cohesive energies of 22 transition metals missed by 0.4 eV per atom on average, and a compound carries its elements' errors in proportion.", "The formation energy leaves out zero-point energy, which matters with so much hydrogen.", "The cohesive energy is relative to free atoms, and not to free molecules.", "An organic compound can lie far above the hull and still keep, since its bonds change only over high barriers.", "The groups are judged by their atoms' distances, and leave out bonds to metals.", "A label such as H1 counts that element's sites, in the structure's order.", "Our list of phases has no other structure of this formula, so none was compared.", "Its gap is called direct or indirect in the zone of the magnetic cell, which is twice as large as the crystal's primitive cell and folds its bands.", "Without a U, the gap in r²SCAN+rVV10 of a compound with moments on an open d shell can be several times too narrow.", "r²SCAN+rVV10 can choose the wrong magnetic order, or give one to a crystal that really has none."], "structure": {"cell": {"a": 6.098, "b": 6.448, "c": 8.397, "alpha": 108.15, "beta": 103.51, "gamma": 97.77}, "sites": [["N", "2i", 0.0284, 0.148, 0.2672], ["H", "2i", 0.0895, 0.3827, 0.7628], ["H", "2i", 0.2475, 0.4074, 0.047], ["H", "2i", 0.2975, 0.7878, 0.4564], ["H", "2i", 0.3246, 0.9267, 0.7736], ["H", "2i", 0.3834, 0.2327, 0.333], ["H", "2i", 0.4161, 0.2469, 0.0038], ["H", "2i", 0.4398, 0.3916, 0.6555], ["Co", "1a", 0, 0, 0], ["C", "2i", 0.0733, 0.3165, 0.6241], ["C", "2i", 0.1425, 0.7755, 0.4979], ["C", "2i", 0.1579, 0.8555, 0.6747], ["C", "2i", 0.2378, 0.2349, 0.386], ["C", "2i", 0.2675, 0.3223, 0.5643], ["O", "2i", 0.2746, 0.2591, 0.0395], ["Cl", "2i", 0.2739, 0.7622, 0.0704]], "relaxed_in": "r²SCAN+rVV10", "before_relaxation": {"source": "a measured one from the Crystallography Open Database", "space_group": "P-1", "cell": {"a": 6.203, "b": 6.597, "c": 8.596, "alpha": 109.73, "beta": 102.62, "gamma": 97.03}, "sites": [["N", "2i", 0.0267, 0.1418, 0.268], ["H", "2i", 0.0834, 0.3749, 0.7361], ["H", "2i", 0.264, 0.388, 0.045], ["H", "2i", 0.269, 0.78, 0.4614], ["H", "2i", 0.2975, 0.9168, 0.7501], ["H", "2i", 0.3593, 0.227, 0.3453], ["H", "2i", 0.365, 0.21, 0], ["H", "2i", 0.4012, 0.3792, 0.6352], ["Co", "1a", 0, 0, 0], ["C", "2i", 0.0695, 0.316, 0.6187], ["C", "2i", 0.1391, 0.7748, 0.4986], ["C", "2i", 0.1549, 0.8582, 0.6719], ["C", "2i", 0.2308, 0.2281, 0.3845], ["C", "2i", 0.2576, 0.3179, 0.5588], ["O", "2i", 0.2699, 0.2637, 0.0415], ["Cl", "2i", 0.2727, 0.7667, 0.0601]]}}, "values": {"formation_energy_eV_per_atom": -0.334, "energy_above_hull_meV_per_atom": 167, "cohesive_energy_eV_per_atom": 4.61, "band_gap_eV": 1.77, "gap_is_direct": false, "least_direct_gap_eV": 1.79, "density_g_per_cm3": 1.81, "volume_Å3_per_atom": 9.59, "magnetic_order": "antiferromagnetic", "kind_of_order_is_decided_in_this_method": true, "net_moment_μB_per_formula_unit": 0.0, "covalent_groups_of_non_metals_per_formula_unit": {"C5H5N": 2, "H2O": 2}, "dimensions_of_bonding": 0, "is_polar": false, "nearest_neighbours_Å": {"H–O": 0.98, "H–C": 1.08, "N–C": 1.34, "Co–O": 2.08, "H–Cl": 2.13}, "neighbours": {"N": "2 C at 1.34 Å (118° apart) and 1 Co at 2.10 Å", "H1, H3, H4, H5 and H7": "1 C at 1.08 Å", "H2 and H6": "1 O at 0.98 Å, facing 1 Cl at 2.13 to 2.21 Å (O–H···Cl 167 to 177°)", "Co": "2 O at 2.08 Å, 2 N at 2.10 Å and 2 Cl at 2.51 Å [CoO₂N₂Cl₂ octahedron]", "C1, C2 and C5": "1 H at 1.08 Å and 2 C at 1.38 to 1.39 Å (C–C–C 118 to 119°)", "C3 and C4": "1 H at 1.08 Å, 1 N at 1.34 Å and 1 C at 1.38 to 1.39 Å (N–C–C 123°)", "O": "2 H at 0.98 Å (107° apart) and 1 Co at 2.08 Å", "Cl": "1 H at 2.13 Å (bonded to another atom) and 1 Co at 2.51 Å"}, "lowest_mixture_of_other_formulas": [{"formula": "NH4Cl", "space_group": "P-43m", "share_of_atoms": 0.387, "formation_energy_eV_per_atom": -0.706, "structure_is_from": "the Materials Project"}, {"formula": "C", "share_of_atoms": 0.306}, {"formula": "H2O", "space_group": "R-3", "share_of_atoms": 0.194, "formation_energy_eV_per_atom": -1.067, "structure_is_from": "the Materials Project"}, {"formula": "CH4", "space_group": "I-43m", "share_of_atoms": 0.081, "formation_energy_eV_per_atom": -0.258, "structure_is_from": "the Materials Project"}, {"formula": "Co", "share_of_atoms": 0.032}], "energy_above_that_mixture_meV_per_atom": 167}, "measured": ["Measured at an unlisted temperature: a = 6.203 Å, b = 6.597 Å, c = 8.596 Å, α = 109.73°, β = 102.62° and γ = 97.03° (Kannan et al., Acta Crystallographica E, 2013; COD 2238478). The relaxed volume is 5.8% smaller. In the measured cell, the relaxed fractional coordinates put every atom but H within 0.11 Å of its measured place, and every H within 0.37 Å. A measured place of H is often rough, above all where it was found with X-rays, which hardly see H and put it too near the atom that it is bonded to.", "Measured: volume 10.18 Å³/atom (293 K, diffraction)."], "notes_on_the_results": {"notes": ["DFT reaches this structure both by itself and after a learned potential has taken the relaxation's first steps. No distortion of lower symmetry was looked for, except any that an order of spins or orbitals brings, so the crystal may be unstable against one.", "Its volume ends 6% smaller than in the measured structure from which it began. The calculation leaves out thermal and zero-point expansion.", "The strongest bonds, judged by their lengths, form separate CoC₁₀O₂N₂H₁₄Cl₂ groups, and the shortest contact between those is H–Cl at 2.13 Å. Between atoms other than H it is O–Cl at 3.11 Å.", "The formation energy is relative to N₂ molecules, H₂ molecules, ferromagnetic fcc Co (lower in r²SCAN+rVV10 than its usual form), graphite, O₂ molecules and Cl₂ molecules."]}, "run_times": {"relaxation_and_ground_state": ["The learned potential PET-OMat, first guess at the structure, which DFT may not use (31 atoms): 18 s on 4 vCPUs (AMD EPYC).", "r²SCAN+rVV10 single point, 17 runs: from 5 s (31 atoms, 30 k-points, light settings) to 42 s (31 atoms, 144 k-points, spin-polarised) on 16 vCPUs (AMD EPYC), summing to 4.3 min.", "r²SCAN+rVV10 relaxation, 8 runs (spin-polarised): from 9 s (31 atoms, 45 k-points, 2 steps) to 81 s (62 atoms, 72 k-points, 2 steps) on 16 vCPUs (AMD EPYC), summing to 5.3 min.", "r²SCAN+rVV10 single point with band energies, 2 runs (62 atoms, 72 k-points, spin-polarised): 73 s (bands at 37 k-points) and 2.0 min (bands at 106 k-points) on 16 vCPUs (AMD EPYC).", "Together these used 3.5 vCPU-hours."]}}